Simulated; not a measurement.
{"formula": "C6H7O3F", "space_group": "P1", "property": "Bader charges", "method": {"name": "r²SCAN+rVV10, with Bader's analysis of the density", "program": "our DFT code", "known_error": "In our tests on over 100 crystals, our DFT code's and VASP's mean charges of an element differed by 0.01 e in the median, and by about 0.3 e at most, in perchlorates, where our DFT code's match a calculation with all the electrons."}, "notes": ["Sites are numbered by element in the order of the structure's list, and are given only where an element's atoms differ by 0.05 e or more.", "A Bader charge is not an oxidation state: in a salt it's usually smaller, and in an alloy it also counts how the atoms share the space.", "Our own script averages the atoms' charges, and gives any maximum of the density on a bond between two like atoms of a non-metal or metalloid to those atoms.", "The remaining notes are on the crystal's structure and ground state.", "In a crystal of molecules, the gap in r²SCAN+rVV10 was typically 35 to 45% narrower than by G₀W₀ in our tests."], "structure": {"cell": {"a": 5.076, "b": 5.162, "c": 5.999, "alpha": 68.4, "beta": 67.31, "gamma": 80.18}, "sites": [["C", "1a", 0, 0, 0], ["C", "1a", 0.0142, 0.7435, 0.4496], ["C", "1a", 0.2615, 0.1409, 0.7739], ["C", "1a", 0.3267, 0.753, 0.2686], ["C", "1a", 0.3555, 0.7049, 0.0188], ["C", "1a", 0.9917, 0.0282, 0.2497], ["H", "1a", 0.2393, 0.1719, 0.5919], ["H", "1a", 0.3109, 0.3346, 0.7804], ["H", "1a", 0.4682, 0.5106, -0.0005], ["H", "1a", 0.4998, 0.6604, 0.3406], ["H", "1a", 0.7993, 0.056, 0.9653], ["H", "1a", 0.8514, 0.1949, 0.3066], ["H", "1a", 0.9987, 0.7697, 0.626], ["O", "1a", 0.0769, 0.7118, 0.0155], ["O", "1a", 0.2899, 0.0542, 0.2198], ["O", "1a", 0.4895, 0.9345, 0.8027], ["F", "1a", 0.8423, 0.5253, 0.5167]], "relaxed_in": "r²SCAN+rVV10", "starting_structure": "a measured one from the Crystallography Open Database"}, "values": {"mean_charges_e": {"C": 0.53, "H": 0.09, "O": -1.05, "F": -0.69}, "charges_of_unlike_sites_e": {"C1": 0.42, "C2": 0.57, "C3": 0.44, "C4": 0.39, "C5": 0.99, "C6": 0.39, "H1": 0.06, "H2": 0.06, "H3": 0.1, "H4": 0.09, "H5": 0.11, "H6": 0.1, "H7": 0.11, "O1": -1.08, "O2": -0.99, "O3": -1.07}, "mean_basin_volumes_Å3": {"C": 6.9, "H": 5.7, "O": 13.0, "F": 14.4}}, "ground_state": {"method": "r²SCAN+rVV10", "program": "our DFT code", "energy_above_hull_meV_per_atom": 404, "magnetic_order": "none"}, "notes_on_the_results": {"notes": ["The remaining notes are on the crystal's structure and ground state.", "Its volume ends 6% smaller than in the measured structure from which it began. The calculation leaves out thermal and zero-point expansion.", "Another structure of this formula, a measured one (COD 7152128) in space group P2_12_12_1, made of separate C₆H₇O₃F molecules whose atoms are bonded differently, lies 29 meV per atom below the crystal."]}, "run_times": {"this_property": ["Our DFT code, r²SCAN+rVV10 single point with Bader charges (17 atoms, 294 k-points): 14 s on 16 vCPUs (Intel Xeon)."]}}